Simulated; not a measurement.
{"formula": "Pd2PtCu4", "space_group": "Immm", "property": "optical response and colour of a metal", "method": {"name": "r²SCAN", "program": "dft", "known_error": "In our tests on 21 metals, its reflectance near 633 nm missed the measured one by 4 percentage points in the median, but by 19 to 28 in copper, TiN and AuAl₂, and in an earlier test by 38 in VN."}, "notes": ["The spectrum is that of independent particles, without local fields or spin–orbit coupling. The free electrons' damping isn't calculated, but taken as 0.1 eV. The transitions between bands are smeared by 0.1 eV, and their lifetimes, which would smooth peaks and dips, are left out.", "A reflectance is a flat surface's at normal incidence, and the colour is that of its mirror reflection in daylight. They and ε are means over polarisations. The film is free-standing and has that mean ε, and the sunlight is AM1.5G. The sphere is far smaller than the wavelength, and a value for a range is a mean over photon energy.", "r²SCAN puts the filled d bands of Cu too high, so any transitions from them begin too low, in a true metal by some tenths of an eV.", "The lowest plasmon is taken as the first energy at which ε₁ rises through zero with an ε₂ under 2, or under 5 if that zero is sharp."], "structure": {"cell": {"a": 2.673, "b": 4.394, "c": 16.117}, "sites": [["Pd", "4i", 0, 0, 0.2792], ["Pt", "2a", 0, 0, 0], ["Cu", "4j", 0.5, 0, 0.1357], ["Cu", "4j", 0.5, 0, 0.4188]], "relaxed_in": "r²SCAN", "starting_structure": "a calculated one from the Alexandria database"}, "values": {"unscreened_plasma_energy_of_free_electrons_eV": 5.12, "least_unscreened_plasma_energy_over_polarisations_eV": 4.25, "polarisation_of_plasmon_and_onset": "along a", "lowest_plasmon_eV": null, "interband_onset_eV": null, "reflectance_percent": {"450 nm": 56, "550 nm": 61, "633 nm": 63, "650 nm": 64}, "permittivity_at_633_nm": {"ε1": -8.5, "ε2": 20}, "interband_ε2": {"0.5 eV": 88, "0.75 eV": 50, "1 eV": 38, "1.25 eV": 30, "1.5 eV": 25, "2 eV": 19, "3 eV": 10, "5 eV": 6.2}, "plasmonic_quality_−ε1/ε2_at_633_nm": 0.43, "colour_CIELAB": {"L*": 82, "a*": -1, "b*": 5, "C*": 5}, "sunlight_absorbed_by_an_opaque_piece_percent": 34, "daylight_through_a_10_nm_film_percent": 25, "width_of_hyperbolic_range_eV": 0.0, "absorption_of_a_small_sphere_in_water_um2_per_um3": {"400 to 700 nm": 19, "700 to 1350 nm": 4.6}, "mean_interband_ε2_from_800_to_2500_nm": 41}, "ground_state": {"method": "r²SCAN", "program": "dft", "energy_above_hull_meV_per_atom": 106, "magnetic_order": "none"}, "notes_on_the_results": {"notes": ["The free electrons' plasma energy is 5.12 eV (6.3 along a, 4.5 along b and 4.3 along c). The plasmon is given for light polarised along a, where the crystal conducts best. That polarisation's ε₁ first rises through zero at 8.09 eV, but with an ε₂ of 2.3 that is too damped to count as a plasmon. With such a loss a zero counts only if its width is under a fifth of its energy, and this one's width is 5.36 eV. That polarisation has no plasmon up to 24 eV.", "For light polarised along a, the ε₂ of the transitions between bands is already over 1 at 0.3 eV, the lowest energy that is looked at, so no onset is given.", "At 633 nm, depending on the polarisation, it reflects 61% along a, 63% along b and 66% along c, a contrast of 5 points.", "The absorption of a small sphere of it in water has no strong, clear peak between 0.5 and 5 eV, but rises to 78 μm² per μm³ by 5 eV. The sphere's plasmon needs ε₁ near −3.5 and a small ε₂.", "From 7.61 eV to 8 eV, the highest that is looked at, ε₁ is negative for one polarisation and positive for another. But to count as hyperbolic it has to be larger in size than ε₂ in both, and no such range is 0.05 eV wide. Within that stretch it comes nearest at 7.83 eV, where ε is −0.20 + 2.4i along a, 0.20 + 2.5i along b and 0.11 + 2.2i along c."]}, "run_times": {"this_property": ["r²SCAN single point with independent-particle optics (7 atoms, 784 k-points, 113 bands, k·p interpolation between the k-points): 2.8 min on 4 vCPUs (Intel Xeon)."]}}